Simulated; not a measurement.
{"formula": "NaO2", "space_group": "Pbca", "property": "band gap and magnetic moments under pressure", "method": {"name": "r²SCAN, from cells of slightly less and more volume with the shape and atoms relaxed, at 0 K", "program": "dft", "known_error": "In our tests of r²SCAN on nine mostly stiff crystals without moments, the gap's dE/d ln V was on average 1.0 eV from the measured one and its dE/dP 7 meV per GPa, though a soft crystal's error per GPa can be many times that, and those tests say nothing of a magnet's slopes."}, "notes": ["The remaining notes are on the crystal's structure and ground state.", "The crystal's structure is within 0.1 Å of space group Cmce.", "Where the moments lie on non-metals, the gap in r²SCAN can be far narrower than a hybrid functional's.", "r²SCAN can choose the wrong magnetic order, or give one to a crystal that really has none."], "caution": "Some of these results are doubtful; see the notes after them.", "structure": {"cell": {"a": 4.826, "b": 5.623, "c": 5.623}, "sites": [["Na", "4a", 0, 0, 0], ["O", "8c", 0.0039, 0.0858, 0.4177]], "relaxed_in": "r²SCAN", "starting_structure": "a calculated one from the Materials Project"}, "values": {"gap_slope_with_pressure_meV_per_GPa": null, "gap_slope_with_log_volume_eV": null, "least_direct_gap_slope_with_log_volume_eV": null, "log_moment_slope_with_log_volume": 0.06, "hydrostatic_bulk_modulus_GPa": 36.3}, "ground_state": {"method": "r²SCAN", "program": "dft", "energy_above_hull_meV_per_atom": 0, "band_gap_eV": 0.21, "magnetic_order": "ferromagnetic", "kind_of_order_is_decided_in_this_method": false}, "notes_on_the_results": {"notes": ["With 1% less and more volume (steps of 0.01 in ln V), and the shape and atoms relaxed, in the same magnetic order, the pressure changes by +0.37 and −0.35 GPa, which is a bulk modulus of 36.3 GPa. Each 1% of volume changes a by 0.45%, b by 0.25% and c by 0.31%.", "The r²SCAN gap changes by −13 meV when squeezed and by +18 meV when stretched. Those make no single slope. The squeezed side alone gives a dE/d ln V of 1.34 eV and the stretched side 1.83, and neither counts as a result.", "The least direct gap is given no slope, since the cell folds the bands of a smaller one.", "The integral of the spin density's size, which is 0.35 μB per atom, changes by −0.06% when squeezed and by +0.06% when stretched, so d ln m/d ln V is 0.06. The net moment doesn't change.", "The remaining notes are on the crystal's structure and ground state.", "The crystal's relaxation moved far from the starting structure.", "The crystal's relaxation began in space group Pa-3 with 12 atoms in the primitive cell, and didn't keep that symmetry.", "The magnetic order is undecided, since an order that lay near or below parallel spins in rougher runs has no final run on this structure.", "The gap depends on the magnetic order: on the k-points of the final runs in r²SCAN, an order with opposed spins at +3.5 meV per O has a gap about 0.4 eV wider than the given order's."]}, "run_times": {"this_property": ["r²SCAN relaxation in a fixed cell, 8 runs (12 atoms, 240 k-points, spin-polarised): from 10 s (4 steps) to 36 s (1 step) on 16 vCPUs, summing to 2.7 min.", "r²SCAN single point with band energies, 3 runs (12 atoms, 240 k-points, spin-polarised): from 8 s (bands at 161 k-points) to 12 s (bands at 177 k-points) on 16 vCPUs, summing to 29 s.", "Together these used 51 vCPU-minutes."]}}